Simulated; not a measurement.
{"formula": "SmBr3", "space_group": "Cmcm", "property": "surface energy and band edges", "of": {"face": "(0 0 1)", "termination": "Br, with SmBr at 1.68 Å beneath it as cut"}, "method": {"name": "r²SCAN+rVV10 on a slab, with HSE06 for the band edges that are marked so", "program": "our DFT code", "known_error": "In our tests on ten faces, ionisation energies were on average 0.4 eV off in HSE06 and 0.8 in r²SCAN, and up to 1.1 and 1.7 too low (MgO), and seven faces' affinities 0.3 and 0.4 eV off on average, and up to 0.9 and 1.2; the surface energy is untested."}, "notes": ["Layers, chains or molecules can stay where the learned potential left them, with forces under the limit, so the outer atoms' moves are unsure.", "The cut breaks 7.8 Sm–Br (3.13 Å) bonds per nm², for the two new faces together.", "The band edges leave out the 4f levels of Sm, which may really lie in the gap and set the ionisation energy or the affinity.", "The slab is bare and stoichiometric. A learned potential (PET-OMat) chose its cut and starting positions, from which r²SCAN+rVV10 relaxed it, with its middle held. A reconstruction may have been missed.", "The remaining notes are on the crystal's structure and ground state.", "Only estimates put some other structures of this formula higher, so one may still be lower. They rest partly on a stored DFT result in VASP's r²SCAN+rVV10, shifted by a fit to the scale of our DFT code's r²SCAN+rVV10, and partly on a structure that a learned potential relaxed, and DFT didn't.", "Sm is calculated as trivalent, with its 4f electrons held in the core, so their moment and levels are left out. Its PAW file is pslibrary's, regenerated with an added f projector that was set by agreement with VASP.", "Sm's empty 4f level may really lie below the conduction band, and narrow the gap.", "The gap in r²SCAN+rVV10 is usually too narrow, unless a real 4f level lies inside it."], "values": {"surface_energy_J_per_m2": 0.24, "ionisation_energy_eV": 7.32, "electron_affinity_eV": 4.3, "ionisation_energy_hse06_eV": 7.75, "electron_affinity_hse06_eV": 4.07, "gap_at_face_eV": 3.03, "tensile_surface_stress_averaged_over_directions_N_per_m": 0.7, "outer_atoms_move_out_from_slab_middle_A": {"Br": 0.09}}, "structure": {"cell": {"a": 4.03, "b": 12.712, "c": 9.103}, "sites": [["Sm", "4c", 0, 0.2428, 0.25], ["Br", "4c", 0, 0.582, 0.25], ["Br", "8f", 0, 0.1458, 0.5657]], "relaxed_in": "r²SCAN+rVV10", "starting_structure": "a calculated one from the Materials Project", "slab": {"atoms": 24, "thickness_A": 27.3, "surface_cell": {"a": 4.03, "b": 6.67, "gamma": 72.4}}}, "ground_state": {"method": "r²SCAN+rVV10", "program": "our DFT code", "energy_above_hull_meV_per_atom": 0, "magnetic_order_without_4f_moments": "none"}, "run_times": {"this_property": ["The learned potential PET-OMat, first guess at the structure, which DFT may not use (8 atoms): 8 s on 4 vCPUs (AMD EPYC).", "The learned potential PET-OMat, screening and relaxations of candidate slabs, 3 runs (at most 128 atoms): from 22 s (1 face) to 3.1 min (13 faces) on 16 vCPUs (AMD EPYC), summing to 4.1 min.", "Our DFT code, r²SCAN+rVV10 relaxation in a fixed cell, 6 runs (cell with vacuum): from 11 s (24 atoms, 8 k-points, 2 steps) to 22 s (32 atoms, 8 k-points, 4 steps) on 16 vCPUs (AMD EPYC), summing to 92 s.", "Our DFT code, r²SCAN+rVV10 single point, 8 runs: from 7 s (8 atoms, 45 k-points) to 23 s (24 atoms, 15 k-points, cell with vacuum) on 4 vCPUs (AMD EPYC), summing to 90 s.", "Our DFT code, r²SCAN+rVV10 single point, 4 runs (cell with vacuum): from 9 s (24 atoms, 9 k-points) to 14 s (32 atoms, 10 k-points) on 16 vCPUs (AMD EPYC), summing to 46 s.", "Our DFT code, r²SCAN+rVV10 single point with band energies, 3 runs (cell with vacuum): from 17 s (24 atoms, 15 k-points, bands at 21 k-points) to 39 s (32 atoms, 10 k-points, bands at 24 k-points) on 16 vCPUs (AMD EPYC), summing to 78 s.", "Our DFT code, r²SCAN+rVV10 single point with band energies, 2 runs (8 atoms, bands at 1 k-point): 6 s (24 k-points) and 7 s (45 k-points) on 4 vCPUs (AMD EPYC).", "Our DFT code, HSE06 single point, 4 runs: from 17 s (8 atoms, 24 k-points) to 12 min (24 atoms, 9 k-points, cell with vacuum) on 16 vCPUs (AMD EPYC), summing to 17 min.", "Together these used 6.6 vCPU-hours.", "These runs were for 3 cuts of its faces together."]}}